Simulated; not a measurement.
{"series": "Ions by the loss of F from WHₙF, in the gas", "what_changes": "the number of H ligands, n", "about": "These values are gathered from the members' own records, and the series may have further members that aren't given here. A pair of members is compared in the methods that have both. The methods disagree on it if two put it in opposite orders, each by more than any stated margin, and it's otherwise too close to tell if one is within that margin. Signs are counted likewise. A percentage is null where the mean size is within the margin. Agreement between methods doesn't show that they're right.", "quantities": [{"quantity": "the threshold at 0 K of dissociative attachment, with the electron on what is lost, in eV", "methods_and_checks": ["A threshold is the least energy that an electron has to bring for the parts at rest, with no barrier or resonance calculated, and a negative one means that the step gives out energy. Single points in PySCF, in a triple-zeta basis with diffuse functions (quadruple zeta for CCSD(T)), on ωB97X-D3(BJ) structures, with a shared spin–orbit shift and, unless the value is vertical, zero-point energy. A member may never have been made. Each ion has the lowest form that any start reached. Other isomers weren't searched for, and may lie lower. Thresholds of attachment aren't checked against measurements."], "members": [{"member": "e⁻ + WF → W + F⁻", "note": "The quintet of W lies too close to its septet to be sure of its spin.", "ωB97M-V": 2.12, "PBE0-D3(BJ)": 2.03, "r²SCAN-D4": 2.14, "B2GP-PLYP-D3(BJ)": 2.12, "CCSD(T)": 2.0}, {"member": "e⁻ + WHF → WH + F⁻", "ωB97M-V": 2.38, "PBE0-D3(BJ)": 2.27, "r²SCAN-D4": 2.39, "B2GP-PLYP-D3(BJ)": 2.33, "CCSD(T)": 2.25}, {"member": "e⁻ + WH2F → WH2 + F⁻", "ωB97M-V": 2.53, "PBE0-D3(BJ)": 2.45, "r²SCAN-D4": 2.57, "B2GP-PLYP-D3(BJ)": 2.5, "CCSD(T)": 2.44}], "agreement": {"margin": 0.05, "all methods": {"on_each_member's_sign": {"agree": 3, "disagree": 0}, "on_each_pair's_order": {"agree": 3, "disagree": 0}}, "PBE0-D3(BJ) against ωB97M-V": {"on_each_member's_sign": {"agree": 3, "disagree": 0}, "on_each_pair's_order": {"agree": 3, "disagree": 0}, "mean_difference": -0.0933, "mean_absolute_difference_as_percent_of_the_mean_size": 4.0, "mean_absolute_difference_in_changes_between_members_as_percent_of_their_mean_size": 7.3}, "r²SCAN-D4 against ωB97M-V": {"on_each_member's_sign": {"agree": 3, "disagree": 0}, "on_each_pair's_order": {"agree": 3, "disagree": 0}, "mean_difference": 0.0233, "mean_absolute_difference_as_percent_of_the_mean_size": 1.0, "mean_absolute_difference_in_changes_between_members_as_percent_of_their_mean_size": 7.3}, "B2GP-PLYP-D3(BJ) against ωB97M-V": {"on_each_member's_sign": {"agree": 3, "disagree": 0}, "on_each_pair's_order": {"agree": 3, "disagree": 0}, "mean_difference": -0.0267, "mean_absolute_difference_as_percent_of_the_mean_size": 1.1, "mean_absolute_difference_in_changes_between_members_as_percent_of_their_mean_size": 12.2}, "CCSD(T) against ωB97M-V": {"on_each_member's_sign": {"agree": 3, "disagree": 0}, "on_each_pair's_order": {"agree": 3, "disagree": 0}, "mean_difference": -0.113, "mean_absolute_difference_as_percent_of_the_mean_size": 4.8, "mean_absolute_difference_in_changes_between_members_as_percent_of_their_mean_size": 9.8}}}, {"quantity": "the threshold at 0 K of dissociative ionisation, in eV", "methods_and_checks": ["A threshold is the least energy that an electron has to bring for the parts at rest, with no barrier or resonance calculated, and a negative one means that the step gives out energy. Single points in PySCF, in a triple-zeta basis with diffuse functions (quadruple zeta for CCSD(T)), on ωB97X-D3(BJ) structures, with a shared spin–orbit shift and, unless the value is vertical, zero-point energy. A member may never have been made. Each ion has the lowest form that any start reached. Other isomers weren't searched for, and may lie lower. The check that follows covers only the members that are marked as within it. On 16 measured thresholds of dissociative ionisation (of halomethanes, three hydrides and three carbonyls), ωB97M-V is off by a mean of 0.25 eV (2.1%), which passes the limit of 3% that was set beforehand, as do its trends."], "members": [{"member": "e⁻ + WF → W⁺ + F + 2 e⁻", "note": "The spin–orbit shift, which is only rough for a transition metal's ions, is 0.21 eV for this value.", "ωB97M-V": 13.03, "PBE0-D3(BJ)": 13.07, "r²SCAN-D4": 13.34, "B2GP-PLYP-D3(BJ)": 13.0, "CCSD(T)": 12.98}, {"member": "e⁻ + WHF → WH⁺ + F + 2 e⁻", "ωB97M-V": 13.63, "PBE0-D3(BJ)": 13.61, "r²SCAN-D4": 13.88, "B2GP-PLYP-D3(BJ)": 13.59, "CCSD(T)": 13.57}, {"member": "e⁻ + WH2F → WH2⁺ (rearranged) + F + 2 e⁻", "note": "WH2⁺ has 1 new H–H contact at a bonding distance (0.80 Å). So this value isn't comparable with an intact ion's.", "ωB97M-V": 14.18, "PBE0-D3(BJ)": 14.01, "r²SCAN-D4": 14.28, "B2GP-PLYP-D3(BJ)": 14.12, "CCSD(T)": 13.98}], "agreement": {"margin": 0.05, "all methods": {"on_each_member's_sign": {"agree": 3, "disagree": 0}, "on_each_pair's_order": {"agree": 3, "disagree": 0}}, "PBE0-D3(BJ) against ωB97M-V": {"on_each_member's_sign": {"agree": 3, "disagree": 0}, "on_each_pair's_order": {"agree": 3, "disagree": 0}, "mean_difference": -0.05, "mean_absolute_difference_as_percent_of_the_mean_size": 0.6, "mean_absolute_difference_in_changes_between_members_as_percent_of_their_mean_size": 18.3}, "r²SCAN-D4 against ωB97M-V": {"on_each_member's_sign": {"agree": 3, "disagree": 0}, "on_each_pair's_order": {"agree": 3, "disagree": 0}, "mean_difference": 0.22, "mean_absolute_difference_as_percent_of_the_mean_size": 1.6, "mean_absolute_difference_in_changes_between_members_as_percent_of_their_mean_size": 18.3}, "B2GP-PLYP-D3(BJ) against ωB97M-V": {"on_each_member's_sign": {"agree": 3, "disagree": 0}, "on_each_pair's_order": {"agree": 3, "disagree": 0}, "mean_difference": -0.0433, "mean_absolute_difference_as_percent_of_the_mean_size": 0.3, "mean_absolute_difference_in_changes_between_members_as_percent_of_their_mean_size": 2.6}, "CCSD(T) against ωB97M-V": {"on_each_member's_sign": {"agree": 3, "disagree": 0}, "on_each_pair's_order": {"agree": 3, "disagree": 0}, "mean_difference": -0.103, "mean_absolute_difference_as_percent_of_the_mean_size": 0.8, "mean_absolute_difference_in_changes_between_members_as_percent_of_their_mean_size": 13.0}}}, {"quantity": "the threshold at 0 K of dissociative attachment, with the electron on what remains, in eV", "methods_and_checks": ["A threshold is the least energy that an electron has to bring for the parts at rest, with no barrier or resonance calculated, and a negative one means that the step gives out energy. Single points in PySCF, in a triple-zeta basis with diffuse functions (quadruple zeta for CCSD(T)), on ωB97X-D3(BJ) structures, with a shared spin–orbit shift and, unless the value is vertical, zero-point energy. A member may never have been made. Each ion has the lowest form that any start reached. Other isomers weren't searched for, and may lie lower. Thresholds of attachment aren't checked against measurements."], "members": [{"member": "e⁻ + WF → W⁻ + F", "ωB97M-V": 4.4, "PBE0-D3(BJ)": 4.49, "r²SCAN-D4": 4.73, "B2GP-PLYP-D3(BJ)": 4.46, "CCSD(T)": 4.24}, {"member": "e⁻ + WHF → WH⁻ + F", "note": "In the reference determinant of B2GP-PLYP-D3(BJ), WH⁻ is a mixture of spins (⟨S²⟩ is 6.48, against 6.00 for a pure quintet), which makes B2GP-PLYP-D3(BJ) less sure.", "ωB97M-V": 4.72, "PBE0-D3(BJ)": 4.74, "r²SCAN-D4": 4.93, "B2GP-PLYP-D3(BJ)": 4.85, "CCSD(T)": 4.58}, {"member": "e⁻ + WH2F → WH2⁻ + F", "ωB97M-V": 5.13, "PBE0-D3(BJ)": 4.92, "r²SCAN-D4": 5.14, "B2GP-PLYP-D3(BJ)": 5.22, "CCSD(T)": 4.99}], "agreement": {"margin": 0.05, "all methods": {"on_each_member's_sign": {"agree": 3, "disagree": 0}, "on_each_pair's_order": {"agree": 3, "disagree": 0}}, "PBE0-D3(BJ) against ωB97M-V": {"on_each_member's_sign": {"agree": 3, "disagree": 0}, "on_each_pair's_order": {"agree": 3, "disagree": 0}, "mean_difference": -0.0333, "mean_absolute_difference_as_percent_of_the_mean_size": 2.2, "mean_absolute_difference_in_changes_between_members_as_percent_of_their_mean_size": 41.1}, "r²SCAN-D4 against ωB97M-V": {"on_each_member's_sign": {"agree": 3, "disagree": 0}, "on_each_pair's_order": {"agree": 3, "disagree": 0}, "mean_difference": 0.183, "mean_absolute_difference_as_percent_of_the_mean_size": 3.9, "mean_absolute_difference_in_changes_between_members_as_percent_of_their_mean_size": 43.8}, "B2GP-PLYP-D3(BJ) against ωB97M-V": {"on_each_member's_sign": {"agree": 3, "disagree": 0}, "on_each_pair's_order": {"agree": 3, "disagree": 0}, "mean_difference": 0.0933, "mean_absolute_difference_as_percent_of_the_mean_size": 2.0, "mean_absolute_difference_in_changes_between_members_as_percent_of_their_mean_size": 9.6}, "CCSD(T) against ωB97M-V": {"on_each_member's_sign": {"agree": 3, "disagree": 0}, "on_each_pair's_order": {"agree": 3, "disagree": 0}, "mean_difference": -0.147, "mean_absolute_difference_as_percent_of_the_mean_size": 3.1, "mean_absolute_difference_in_changes_between_members_as_percent_of_their_mean_size": 2.7}}}]}